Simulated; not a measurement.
{"formula": "TaAl4", "space_group": "I4/m", "property": "orbital make-up of the electronic states", "method": {"name": "r²SCAN, with Löwdin's projections of the states", "program": "our DFT code", "known_error": "In our tests on 61 crystals, our DFT code and VASP agreed within 0.05 eV on a centre and 1 point on a share nine times in ten, but another choice of orbitals often changes a share by 10 to 60% of itself, and typically moves a centre by 0.1 eV, or by 0.3 for an early metal's d and 0.7 for a metal's p."}, "notes": ["Our DFT code projects the states on free atoms' orbitals, made orthogonal by Löwdin's method, and our own script averages over energy, so counts and shares are approximate.", "A shell's centre is the mean energy of the middle 80% of its filled states, over all its element's atoms, and its marks are the means around their 10% and 90% points. Its count includes its share of the bonds, so a formally empty shell has one too.", "Energies are from the Fermi level, and states are counted down to −17 eV. A shell may have gaps between its marks, so its centre is a mean and needn't be a level. Weight in a distant band can pull a mark far out, and the centre too.", "Densities of states are of both spins, and are converged to about 5%, except beside narrow peaks and in dips. Those at the Fermi level are averaged over about 0.1 eV, so beside a steep edge they take in its tail.", "The rest of the states lies in shells that aren't named, such as most elements' outer s, or in no orbital, as between the atoms. Most metals' empty p shells aren't projected on, so their neighbours' counts and shares take in part of that weight.", "These states are calculated without spin–orbit coupling, which would split Ta 5d."], "values": {"filled_shells": {"Ta 5d": {"electrons_per_atom": 4.5, "centre_eV": -2.13, "lower_mark_eV": -5.5, "upper_mark_eV": -0.5}, "Al 3p": {"electrons_per_atom": 2.1, "centre_eV": -4.02, "lower_mark_eV": -8.3, "upper_mark_eV": -0.9}}, "states_at_the_fermi_level_per_eV_per_atom": 0.54, "mean_states_per_eV_per_atom_in_ranges_from_the_fermi_level": {"−1.5 to 0 eV": 0.51, "−0.3 to 0 eV": 0.48, "0 to 0.3 eV": 0.46, "0 to 1.5 eV": 0.37}, "shares_at_the_fermi_level_percent": {"Al 3p": 48, "Ta 5d": 34, "the rest": 18}, "states_at_the_fermi_level_per_eV_per_atom_of_its_element": {"Ta 5d": 0.93, "Al 3p": 0.32}}, "structure": {"cell": {"a": 6.537, "c": 3.742}, "sites": [["Ta", "2a", 0, 0, 0], ["Al", "8h", 0.2037, 0.389, 0]], "relaxed_in": "r²SCAN", "starting_structure": "a calculated one from the Alexandria database"}, "ground_state": {"method": "r²SCAN", "program": "our DFT code", "energy_above_hull_meV_per_atom": 106, "magnetic_order": "none"}, "notes_on_the_results": {"notes": ["Within 1.5 eV of the Fermi level the density of states, per eV and atom and averaged over about 0.1 eV, is highest (0.86) at −1.25 eV. It stays above half of that from −2.73 to −0.93 eV, which reaches beyond those 1.5 eV. Within 1.5 eV of the Fermi level it is lowest (0.24) at the upper end of that range."]}, "run_times": {"this_property": ["Our DFT code, r²SCAN single point with density of states (5 atoms, 11×11×11 k-mesh, 20×20×20 k-mesh for the density of states): 17 s on 16 vCPUs (AMD EPYC)."]}}